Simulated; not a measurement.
{"film": "Pt", "face": "Pt(111)", "precursor": "Pt(CH3)2(cod)", "co_reactants": ["NH3"], "abbreviations": {"cod": "1,5-cyclooctadiene, C8H12"}, "about": "A calculated cycle of thermal atomic layer deposition (ALD), in growth on one face of the film itself, so it says nothing of nucleation on another material. Its values are calculated, and use a measurement only where they say so. The precursor and the process may never have been tried, and volatility wasn't calculated. * marks an adsorbed species, (g) a gas and (s) a solid. Formulas show which atoms are joined, and no multiple bonds.", "caveat": "In rev-vdW-DF2's tests of this slab with Cl, CO and an adatom, a finer k-mesh than the energies' moved an energy of adsorption by up to 0.02 eV (1.5%), a wider cell (where the site was the same) by 0.03 eV (1.7%), and more held layers by 0.04 eV (2.7%), where the percentages are of those energies' mean size.", "series": ["Thermal ALD on Pt(111) with NH3, in which the metal's precursor changes", "Thermal ALD on Pt(111) from Pt(CH3)2(cod), in which the co-reactant changes", "Thermal ALD from Pt(CH3)2(cod) and NH3, in which the film or its face changes"], "conditions": "Pt(CH3)2(cod) at 10 Pa for 2 s, then NH3 at 100 Pa for 10 s, each followed by 5 s in vacuum.", "method": {"slab": "The slab was cut from the crystal at rev-vdW-DF2's lattice (a = 3.954 Å), and is 6.8 Å thick, with its lowest 50% of atoms held.", "dft": "Plane-wave PAW DFT in our DFT code. Each adsorbed fragment and each step was calculated alone on a slab about 11 to 14 Å wide. Learned potentials proposed poses and paths, and rev-vdW-DF2 gave the structures and the adsorbates' harmonic vibrations. r²SCAN+rVV10, optB88-vdW and RPBE are single points on those. optB88-vdW is close kin to rev-vdW-DF2, so their agreement shows little. RPBE has no dispersion, and can leave a molecule unbound on those structures, which acts as a false barrier to its landing, so its kinetics means little for bulky precursors.", "network": "The steps were listed by rule: the loss of each ligand, the scissions of small fragments, chosen transfers of H and of ligands, and the ways to volatile products. A step outside that list may be faster. A metal complex or silane that any of our cycles doses is taken only in the pose in which it lands, even where a step makes it on the face. Some have a form that is lower by 0.2 to about 2 eV, so such a step can be far too slow. A larger ligand breaks down only by the one or two routes that a rough search with the learned potential PET-MAD found easiest, and takes H in one order. That choice matters: for one Ru precursor, adding other cycles' carbon fragments cut the growth 7 to 600 times, and the precursor's own deposition thousands of times.", "rates": "Harmonic transition-state theory, on the adsorbates' own modes less a saddle's lowest, with those under 50 cm⁻¹ raised to that, and ideal gases with their full entropy. There's no tunnelling, and equivalent paths count once. Diffusion and a molecule's landing in its adsorbed state are assumed to have no barrier. An atom joins or leaves a solid, with no barrier, as a bare adatom. On a flat face a lone one usually lies well above the solid, so the last ligand may leave more easily at a real step or island. A metal atom can also do so with one of the face's O, as at a kink, and in a further run with one halogen. Either can give etching, which may or may not be real. Where DFT's layers of a compound film's own elements, or of Al or Zn, gather into islands, atoms also pass straight between those and the solids, which can speed etching as well as growth, though a step's values are a lone adatom's. Other atoms first have to leave theirs.", "simulation": "Our own mean-field rate equations, with 15 sites a nm² and nothing fitted to measurements, ran from the clean face for up to 100 cycles. Residues can go on building up for thousands, so even a growth that isn't marked as still changing may later fall, or stop. By-products never return, one with a metal, Si or B but no C or H leaves no faster than its vapour pressure in that functional allows (where it isn't also a reactant, and the calculated solids and 100 Pa of O2 can make it up; RPBE's is often many powers of ten above the others', and can give false etching), and the face keeps its structure. In a cycle, residues stay on top and block the face, and a solid that their chemical potentials favour is only noted. The precursor was also run by itself, on the steps that all its cycles on this face share, and once more with its metal's carbides, nitrides, oxides and phosphides free to grow and one atomic layer of the film within reach. Any carbon of its own can also become graphite, with no barrier, in a third such run, and in no other. In those three its own O, and its N except on a nitride, are crowded as its other fragments are. No other solid has a surface of its own, so the model can miss the growth of an oxide that ends a real window. The cycles ended sooner only where they repeated exactly, or were very slow to integrate. Any others are marked as still changing if their deposit varied by over 5% plus 0.005 atoms a nm² in the last 30, unless they swing. A swing's mean can depend on the time steps. Bare foreign adatoms that are under 1e-20 a site name no solid, unless the face also holds islands of them, or bare carbon chains.", "crowding": "A fragment's binding weakens as in DFT's layers of it, or of one with the same two or more atoms other than H, and steeply beyond the densest, which a small cell can make too sharp for a large ligand. Any other, and NH3, is raised by the layer's spreading pressure times its van der Waals footprint, and if it's volatile by at most its binding. Any attraction in DFT's layers is left out, unless single atoms gather into islands. A gas with a calculated vapour pressure counts as volatile above 1e-4 Pa, a sharp switch that can itself start or stop the growth. Only this cycle's own layers lend their curves, so another cycle on this face may crowd the same fragment differently. A molecule that may lie on top of the layer takes almost no room, so one that evaporates slowly can pile up past a layer. A metal complex's saddle is raised as its reactants are, and any other by the mean of its two sides. There are no hydrogen bonds between unlike species, so NH3 and H2O are hindered too much. In 5678 of our rev-vdW-DF2 calculations of a fragment or a saddle in a layer of another, made after this rule was chosen, the mean rise was 0.52 eV, and 0.80 eV by this rule, whose mean error was 0.50 eV (77% of the rises' mean size). 40% of those layers were of O, CO, Cl or F, and 75% on pure metals. A full layer can jam, since a step's products need their whole size in it, which can give a false lack of growth. Growth can be very sensitive to those sizes: making one residue 7% smaller cut one cycle's a hundredfold, and giving fragments that differ only in H their own sizes, in place of one, moved some onsets by over 200 K, in several functionals alike. The model also assumes that H crowds only H, that bare metal atoms crowd only each other, that a co-reactant's own O, N, halogen, Si, B, Al or Zn species crowd only each other (but for O beside a halide or oxide precursor), and that all the rest crowd each other. In DFT's layers those groups do crowd each other. The assumption stands in for a real layer's defects and for reactions on top of it, so the groups' amounts can add up to more than a real face holds. One further run has a single group. Where a layer was calculated in two cells, and its lone fragment binds more strongly in the wider one than in the narrower, that gain is left out, as is any smaller repulsion."}, "checks_against_measurements": ["This model missed our pass mark against published processes (70% of each outcome right, and temperatures within 50 K, better than guessing their median and 75% in order). So did an earlier version, whose cases guided its changes. It ran at its own doses, on flat faces, and is fitted to no case, but wasn't built blind to any. Growth counted, self-limited or not, at any temperature that the paper tried, unless one foreign solid stayed favoured. The figures are rev-vdW-DF2's. Its new cases are too few for a pass. Of 6 processes that grew the metal, it grew it in 3, but all of those are just old cases with one more dose. In 6 that grew an oxide or a nitride, it grew no metal, but nothing else either. For 7 precursors, its temperatures of decomposition were a mean 219 K from the published ones (42% of the absolute temperature; +162 K with its sign), or 120 K (23%; +40 K) if their carbon can become graphite, against 85 K for guessing their median. Many of the published ones are only upper bounds, and one is disputed. On the old cases, which are no test of the changes, it grew the metal in 19 of the 24 that did (RPBE in 4, and rev-vdW-DF2 in 2 if every adsorbate crowds every other), and wrongly in 3 of the 11 that didn't. It was off by 78 K (16%; +58 K) in 18 lowest reported temperatures of growth, against 47 K for guessing, and by 267 K (50%; +255 K) in 8 of decomposition, or 126 K (24%; +37 K) with graphite, against 86 K. Temperatures outside 50 to 650 °C count as those ends, and without graphite 9 of the 15 precursors didn't decompose below 650 °C. Most of the processes that grew the metal burn the ligands of Ru, Rh or Ir, and none confirms the model's growth from a chloride, or of a silicide or an aluminide.", "The model also missed our pass mark on published processes for Co, Cu, Ni, Pt, W and four nitrides, with no silicide or aluminide among them. They were listed beforehand, but the model was then changed after runs on closely related cycles, and a few weren't calculated. In rev-vdW-DF2 it grew the metal in 13 of 15 that did (7 if every adsorbate crowds every other, and 4 in RPBE), though two of those were only a Cu precursor's own decomposition. The count stayed at 13 until more of nitrogen's steps were added, which made it 14, but that came after these results had been seen, so the gain is no test. It grew the metal in just 2 of 12 more that had been set aside as poorer tests. It grew a conducting nitride in 2 of 10 that did, and only from 450 °C. Of 28 that gave an oxide, another nitride or nothing, it wrongly grew the conductor in 11 (4 with that crowding), and nothing in 14. With O₂ or O₃ as the only co-reactant, all 12 processes of Co, Cu, Ni and W really gave oxides, but it gave the metal in 7. It was off by a mean 122 K (23% of the absolute temperature; +89 K with its sign) in 11 lowest reported temperatures of growth, most of all on the nitrides, against 79 K for guessing their median. In 11 temperatures of decomposition, many only bounds and none on Cu or Ni, it was off by 264 K (51%; +264 K), or 135 K (26%; +84 K) with graphite, against 66 K. Those figures count as 650 °C the 2 that didn't grow below that, and the 7 that didn't decompose (1 with graphite).", "Against the tabulated enthalpies of 26 whole reactions of 12 precursors (halides, carbonyls and RuO₄), for each molecule of precursor, the mean absolute error was 1.57 eV (47% of the mean size) in rev-vdW-DF2, 1.59 (47%) in r²SCAN+rVV10, 1.94 (57%) in optB88-vdW and 1.76 (52%) in RPBE. Every one was too far uphill in every method, so the methods' spread doesn't show this error. VASP repeated three of them in all but RPBE, and was a further 0.05 to 0.36 eV uphill (2% to 13% of the error). In rev-vdW-DF2, 93 differences between them of over 0.3 eV (5.1 on average) were 15% off, and 95% had the right sign. So rev-vdW-DF2 missed our pass mark (0.5 eV and 15%). For 3 that burn two precursors' ligands, the mean absolute error was 5.53 eV (8.9% of the mean size) in rev-vdW-DF2, 4.46 (7.1%) in r²SCAN+rVV10, 5.67 (9.1%) in optB88-vdW and 4.88 (7.8%) in RPBE. So rev-vdW-DF2 missed our pass mark (the same).", "Against 15 barriers of small molecules on Ru, Rh, Ir and NiAl, derived from measurements (three are those of functionals that match molecular beams, one of them RPBE), the mean absolute error was 0.41 eV (46% of the mean size) in rev-vdW-DF2, 0.50 (55%) in r²SCAN+rVV10, 0.35 (39%) in optB88-vdW and 0.16 (18%) in RPBE. On average rev-vdW-DF2 put the 7 from the gas 0.56 eV (77%) too low, the 5 splittings on the surface 0.29 eV (31%) too low and the 3 recombinations 0.28 eV (22%) too high. In rev-vdW-DF2, 29 differences between them of over 0.2 eV (0.87 on average) were 58% off, and 86% had the right sign. So rev-vdW-DF2 missed our pass mark (0.2 eV and 25%, with differences under 50% off and 85% right in sign). RPBE met it. Trends between faces are barely tested. No measured case had a halogen, a precursor or a large ligand, or was on Mo or a silicide.", "Against 9 binding energies of H, O and small molecules on Ru, Rh and Ir, derived from measurements, the mean absolute error was 0.33 eV (29% of the mean size) in rev-vdW-DF2, 0.49 (43%) in r²SCAN+rVV10, 0.33 (29%) in optB88-vdW and 0.29 (25%) in RPBE. In rev-vdW-DF2, all of them were too strong. RPBE's error is mostly that of NH₃ and two alkanes, which it binds too weakly or not at all. In rev-vdW-DF2, 7 differences between them of over 0.2 eV (0.61 on average) were 25% off, and 100% had the right sign. So rev-vdW-DF2 missed our pass mark (0.2 eV and 25%, with differences under 50% off and 85% right in sign). Trends between faces are barely tested. No measured case had a halogen, a precursor or a large ligand, or was on Mo or a compound."], "this_network": {"fragments": 73, "steps": {"with a saddle": 95, "with no saddle on their lowest proposed path": 5, "with an estimated top": 2}, "layers": 12}, "how_steps_are_given": "Each functional's list is the reaction energy and the barrier (electronic, in eV), and log10 of the rate constant per second at 200, 300 and 400 °C. All are for the bare face, and count from reactants that lie apart, so crowding changes them. A rate is the constant times each reactant's coverage, and a landing's is for one site at its dose's pressure. The bonds and the prefactor are rev-vdW-DF2's, and the prefactor goes with the electronic barrier at 300 °C. The lists of fastest steps rank only scissions, chosen transfers and desorption, and not additions or most other reverse steps, which may be faster.", "cycle": {"simulation": "rev-vdW-DF2's at 400 °C", "outcome": "self-limited growth", "its last cycle's balance for each Pt atom, to two figures, without traces but with side reactions, which an endless supply of gas can make huge": "Pt(CH3)2(cod)(g) + 11 NH3(g) → Pt(s) + 0.067 cod(g) + 0.084 C2H2(g) + 9.3 HCN(g) + 21 H2(g) + N2(g)", "route": "One closed route along that cycle's net flows, for one unit of Pt. Others run beside it, so its net reaction needn't be the balance.", "net": {"reaction": "Pt(CH3)2(cod)(g) + 10 NH3(g) → Pt(s) + 10 HCN(g) + 19 H2(g)", "electronic energy, and free energy at 200, 300 and 400 °C with each gas at 1 bar, in eV": {"rev-vdW-DF2": [22.19, 6.4, 4.0, 1.55], "r²SCAN+rVV10": [24.82, 9.03, 6.63, 4.18], "optB88-vdW": [21.1, 5.31, 2.91, 0.46], "RPBE": [20.76, 4.96, 2.57, 0.12]}, "agreement": "The functionals agree on the sign at 300 °C, where they differ by up to 4.06 eV, or 101% of its mean size.", "by_other_methods": {"about": "Enthalpy at 298 K, partly from measurement. The gases and the solid's free atoms are in each method, in Gaussians, with rev-vdW-DF2's vibrations. The atoms condense by their elements' measured enthalpies of sublimation (CRC Handbook, 2000), and a compound forms from its elements in rev-vdW-DF2. It has no spin–orbit coupling, whose lowering of a heavy atom would put deposition further downhill. No rate or simulation uses it. Against the tabulated enthalpies of 12 reductions of gaseous halides and oxides by H₂, the mean absolute error was 0.46 eV (20% of the mean size) in ωB97M-V, 0.55 (23%) in ωB97M(2) and 0.35 (15%) in CCSD(T). So ωB97M-V missed our pass mark (0.5 eV and 15%). On the 26 reactions by which the slabs' methods were checked, the mean absolute error was 0.72 eV (21% of the mean size) in ωB97M-V, 0.85 (25%) in ωB97M(2) and 0.32 (9.4%) in CCSD(T). On the 3 that burn ligands, the mean absolute error was 1.68 eV (2.7% of the mean size) in ωB97M-V, 1.68 (2.7%) in ωB97M(2) and 0.32 (2.1%) in CCSD(T) (on the 1 that gave a value). No scored case had Rh or Ir.", "enthalpy_at_25_°C_eV": {"CCSD(T)": 17.05, "ωB97M-V": 18.18, "ωB97M(2)": 17.78}}}, "doses": [{"dose": "Pt(CH3)2(cod)", "sum": "Pt(CH3)2(cod)(g) + 2 N* → Pt(s) + CCHCHCHCCHCHC* + 2 HCN(g) + 11/2 H2(g)", "steps": [{"step": "Pt(CH3)2(cod)(g) → Pt(CH3)2(cod)*", "rev-vdW-DF2": [-2.1, 0.0, 3.6, 3.6, 3.6], "r²SCAN+rVV10": [-2.68, 0.0, 3.6, 3.6, 3.6], "optB88-vdW": [-2.19, 0.0, 3.6, 3.6, 3.6], "RPBE": [0.37, 0.37, -6.4, -5.6, -5.0]}, {"step": "Pt(CH3)2(cod)* → Pt(CH3)(cod)* + CH3*, with no saddle by assumption", "note": "Many starts of Pt(CH3)2(cod)* fell apart as they relaxed on the learned potential PET-MAD, so the simulation lets it split and rejoin with no saddle, beside any path that has one. DFT didn't test that.", "reaction_energy_eV": {"rev-vdW-DF2": -0.61, "r²SCAN+rVV10": -0.64, "optB88-vdW": -0.59, "RPBE": -0.8}}, {"step": "Pt(CH3)(cod)* → Pt(cod)* + CH3*", "rev-vdW-DF2": [-0.84, 0.45, 9.0, 9.8, 10.3], "r²SCAN+rVV10": [-0.84, 0.5, 8.4, 9.3, 9.9], "optB88-vdW": [-0.84, 0.5, 8.4, 9.3, 9.9], "RPBE": [-1.31, 0.34, 10.1, 10.7, 11.1], "bonds_at_the_saddle": "Pt–C 2.28 Å", "log10_prefactor": 13.7}, {"step": "Pt(cod)* → Pt(cyclo[CH2CH2CHCHCH2CHCHCH])* + H*", "rev-vdW-DF2": [0.28, 1.15, 2.6, 4.4, 5.7], "r²SCAN+rVV10": [0.07, 1.18, 2.3, 4.1, 5.5], "optB88-vdW": [0.41, 1.16, 2.5, 4.3, 5.6], "RPBE": [0.87, 1.4, -0.1, 2.2, 3.8], "bonds_at_the_saddle": "C–H 1.60 Å", "log10_prefactor": 14.6}, {"step": "Pt(cyclo[CH2CH2CHCHCH2CHCHCH])* → Pt* + cyclo[CH2CH2CHCHCH2CHCHCH]*", "note": "Its top is the highest of several saddles.", "rev-vdW-DF2": [0.52, 1.34, -1.3, 1.2, 2.9], "r²SCAN+rVV10": [0.38, 1.27, -0.6, 1.7, 3.4], "optB88-vdW": [0.56, 1.37, -1.6, 0.9, 2.7], "RPBE": [0.91, 1.77, -5.9, -2.6, -0.3], "bonds_at_the_saddle": "Pt–C 2.69 Å", "log10_prefactor": 12.9}, {"step": "cyclo[CH2CH2CHCHCH2CHCHCH]* → cyclo[CCHCH2CH2CHCHCH2CH]* + H*", "rev-vdW-DF2": [0.06, 0.66, 7.5, 8.5, 9.2], "r²SCAN+rVV10": [-0.06, 0.6, 8.1, 9.0, 9.7], "optB88-vdW": [0.18, 0.77, 6.2, 7.5, 8.4], "RPBE": [0.16, 0.76, 6.4, 7.6, 8.5], "bonds_at_the_saddle": "C–H 1.58 Å", "log10_prefactor": 14.3}, {"step": "cyclo[CCHCH2CH2CHCHCH2CH]* → cyclo[CCH2CH2CHCCHCH2CH]* + H*", "rev-vdW-DF2": [-0.28, 0.48, 9.1, 9.7, 10.2], "r²SCAN+rVV10": [-0.33, 0.47, 9.2, 9.8, 10.2], "optB88-vdW": [-0.15, 0.62, 7.6, 8.5, 9.1], "RPBE": [-0.09, 0.68, 7.0, 8.0, 8.7], "bonds_at_the_saddle": "C–H 1.50 Å", "log10_prefactor": 13.9}, {"step": "cyclo[CCH2CH2CHCCHCH2CH]* → cyclo[CCHCH2CHCCHCH2CH]* + H*", "rev-vdW-DF2": [-0.07, 0.78, 6.0, 7.3, 8.2], "r²SCAN+rVV10": [-0.17, 0.75, 6.4, 7.6, 8.4], "optB88-vdW": [0.05, 0.9, 4.7, 6.2, 7.3], "RPBE": [0.09, 0.93, 4.4, 5.9, 7.0], "bonds_at_the_saddle": "C–H 1.58 Å", "log10_prefactor": 14.1}, {"step": "cyclo[CCHCH2CHCCHCH2CH]* → cyclo[CCCH2CHCCHCH2CH]* + H*", "rev-vdW-DF2": [0.21, 1.02, 3.6, 5.4, 6.6], "r²SCAN+rVV10": [0.05, 0.94, 4.4, 6.0, 7.1], "optB88-vdW": [0.33, 1.13, 2.4, 4.4, 5.7], "RPBE": [0.33, 1.14, 2.4, 4.3, 5.7], "bonds_at_the_saddle": "C–H 1.51 Å", "log10_prefactor": 14.3}, {"step": "cyclo[CCCH2CHCCHCH2CH]* → cyclo[CCCHCH2CHCCHCH]* + H*", "rev-vdW-DF2": [0.11, 1.05, 3.8, 5.5, 6.7], "r²SCAN+rVV10": [0.0, 1.1, 3.3, 5.0, 6.3], "optB88-vdW": [0.21, 1.07, 3.5, 5.3, 6.5], "RPBE": [0.23, 1.1, 3.2, 5.0, 6.3], "bonds_at_the_saddle": "C–H 1.35 Å", "log10_prefactor": 14.7}, {"step": "cyclo[CCCHCH2CHCCHCH]* → CCHCH2CHCCHCHC*", "rev-vdW-DF2": [-0.67, 1.03, 2.8, 4.7, 6.0], "r²SCAN+rVV10": [-0.81, 1.03, 2.8, 4.7, 6.0], "optB88-vdW": [-0.71, 0.99, 3.2, 5.0, 6.3], "RPBE": [-0.81, 0.97, 3.5, 5.2, 6.5], "bonds_at_the_saddle": "C–C 1.98 Å", "log10_prefactor": 13.7}, {"step": "CCHCH2CHCCHCHC* → CCHCHCHCCHCHC* + H*", "rev-vdW-DF2": [0.18, 1.07, 3.5, 5.3, 6.5], "r²SCAN+rVV10": [0.1, 1.13, 2.9, 4.7, 6.0], "optB88-vdW": [0.25, 1.11, 3.1, 4.9, 6.2], "RPBE": [0.31, 1.17, 2.5, 4.4, 5.7], "bonds_at_the_saddle": "C–H 1.52 Å", "log10_prefactor": 14.7}, {"step": "CH3* → CH2* + H*", "times": "2", "rev-vdW-DF2": [0.09, 0.7, 5.6, 6.7, 7.5], "r²SCAN+rVV10": [-0.02, 0.63, 6.4, 7.3, 8.0], "optB88-vdW": [0.22, 0.83, 4.2, 5.6, 6.5], "RPBE": [0.28, 0.88, 3.7, 5.2, 6.2], "bonds_at_the_saddle": "C–H 1.54 Å", "log10_prefactor": 12.9}, {"step": "CH2* → CH* + H*", "times": "2", "rev-vdW-DF2": [-0.62, 0.18, 12.1, 12.3, 12.4], "r²SCAN+rVV10": [-0.77, 0.08, 13.0, 13.1, 13.1], "optB88-vdW": [-0.5, 0.28, 11.0, 11.3, 11.6], "RPBE": [-0.52, 0.27, 11.2, 11.5, 11.7], "bonds_at_the_saddle": "C–H 1.35 Å", "log10_prefactor": 13.9}, {"step": "CH* → C* + H*", "times": "2", "rev-vdW-DF2": [0.46, 1.2, 1.6, 3.6, 5.1], "r²SCAN+rVV10": [0.29, 1.1, 2.6, 4.5, 5.8], "optB88-vdW": [0.55, 1.3, 0.5, 2.8, 4.4], "RPBE": [0.61, 1.36, -0.1, 2.2, 3.9], "bonds_at_the_saddle": "C–H 1.54 Å", "log10_prefactor": 14.2}, {"step": "C* + N* → CN*", "times": "2", "rev-vdW-DF2": [0.15, 1.71, -4.8, -1.7, 0.5], "r²SCAN+rVV10": [0.35, 1.79, -5.7, -2.4, -0.1], "optB88-vdW": [0.03, 1.73, -5.1, -1.9, 0.4], "RPBE": [-0.08, 1.77, -5.5, -2.2, 0.1], "bonds_at_the_saddle": "C–N 1.68 Å", "log10_prefactor": 13.3}, {"step": "CN* + H* → HCN*", "times": "2", "rev-vdW-DF2": [-0.1, 0.88, 3.5, 5.2, 6.4], "r²SCAN+rVV10": [0.1, 0.98, 2.4, 4.3, 5.6], "optB88-vdW": [-0.22, 0.86, 3.7, 5.4, 6.5], "RPBE": [-0.24, 0.85, 3.8, 5.4, 6.5], "bonds_at_the_saddle": "C–H 1.35 Å", "log10_prefactor": 12.9}, {"step": "HCN* → HCN(g)", "times": "2", "rev-vdW-DF2": [1.12, 1.12, 5.1, 7.1, 8.5], "r²SCAN+rVV10": [1.36, 1.36, 2.6, 5.0, 6.7], "optB88-vdW": [1.07, 1.07, 5.7, 7.6, 8.9], "RPBE": [0.47, 0.47, 12.1, 12.8, 13.1], "log10_prefactor": 17.0}, {"step": "2 H* → H2*, with no saddle by assumption", "times": "11/2", "note": "Many starts of H2* fell apart as they relaxed on the learned potential PET-MAD, so the simulation lets it split and rejoin with no saddle, beside any path that has one. DFT didn't test that.", "reaction_energy_eV": {"rev-vdW-DF2": 0.86, "r²SCAN+rVV10": 1.13, "optB88-vdW": 0.69, "RPBE": 0.65}}, {"step": "H2* → H2(g)", "times": "11/2", "rev-vdW-DF2": [0.06, 0.06, 11.6, 11.6, 11.5], "r²SCAN+rVV10": [0.08, 0.08, 11.4, 11.4, 11.3], "optB88-vdW": [0.07, 0.07, 11.5, 11.5, 11.4], "RPBE": [-0.04, 0.0, 12.7, 12.4, 12.3], "log10_prefactor": 12.1}, {"step": "Pt* → Pt(s)", "reaction_energy_eV": {"rev-vdW-DF2": -1.16, "r²SCAN+rVV10": -1.13, "optB88-vdW": -1.11, "RPBE": -1.03}}]}, {"dose": "NH3", "sum": "CCHCHCHCCHCHC* + 10 NH3(g) → 8 HCN(g) + 27/2 H2(g) + 2 N*", "steps": [{"step": "CCHCHCHCCHCHC* → CHCHCCHCHC* + CHC*", "rev-vdW-DF2": [0.69, 1.34, 0.1, 2.5, 4.1], "r²SCAN+rVV10": [0.62, 1.41, -0.6, 1.9, 3.6], "optB88-vdW": [0.64, 1.21, 1.4, 3.6, 5.1], "RPBE": [0.55, 1.17, 1.9, 4.0, 5.4], "bonds_at_the_saddle": "C–C 2.41 Å", "log10_prefactor": 14.2}, {"step": "CHCHCCHCHC* → CHCCHCHC* + CH*", "rev-vdW-DF2": [-0.25, 1.01, 2.7, 4.5, 5.8], "r²SCAN+rVV10": [-0.39, 0.95, 3.3, 5.0, 6.2], "optB88-vdW": [-0.11, 1.14, 1.3, 3.3, 4.7], "RPBE": [-0.15, 1.12, 1.5, 3.5, 4.9], "bonds_at_the_saddle": "C–C 1.96 Å", "log10_prefactor": 13.3}, {"step": "CHCCHCHC* → CCHCHC* + CH*", "rev-vdW-DF2": [-0.34, 1.32, -0.6, 1.8, 3.5], "r²SCAN+rVV10": [-0.67, 1.27, -0.1, 2.2, 3.8], "optB88-vdW": [-0.18, 1.39, -1.3, 1.2, 3.0], "RPBE": [-0.12, 1.38, -1.2, 1.3, 3.1], "bonds_at_the_saddle": "C–C 1.92 Å", "log10_prefactor": 13.4}, {"step": "CCHCHC* → CHCHC* + C*", "rev-vdW-DF2": [0.48, 1.83, -5.7, -2.4, 0.0], "r²SCAN+rVV10": [0.31, 1.87, -6.2, -2.8, -0.3], "optB88-vdW": [0.5, 1.83, -5.7, -2.4, 0.0], "RPBE": [0.54, 1.85, -6.0, -2.6, -0.2], "bonds_at_the_saddle": "C–C 2.19 Å", "log10_prefactor": 13.7}, {"step": "CHCHC* → C2H2* + C*", "rev-vdW-DF2": [-0.11, 1.31, -0.1, 2.3, 3.9], "r²SCAN+rVV10": [-0.22, 1.37, -0.7, 1.8, 3.5], "optB88-vdW": [-0.08, 1.28, 0.2, 2.5, 4.1], "RPBE": [-0.05, 1.3, 0.0, 2.3, 4.0], "bonds_at_the_saddle": "C–C 2.11 Å", "log10_prefactor": 13.8}, {"step": "C2H2* → 2 CH*", "note": "Its lowest proposed path had no saddle. Any further barrier is the height of a pose on that path over the lowest one.", "rev-vdW-DF2": [-0.65, 0.93, 3.4, 5.0, 6.2], "r²SCAN+rVV10": [-0.79, 0.89, 3.8, 5.3, 6.5], "optB88-vdW": [-0.61, 0.97, 3.0, 4.7, 5.9], "RPBE": [-0.66, 0.95, 3.2, 4.8, 6.0], "log10_prefactor": 13.2}, {"step": "NH3(g) → NH3*", "times": "10", "rev-vdW-DF2": [-1.19, 0.0, 5.3, 5.2, 5.2], "r²SCAN+rVV10": [-1.36, 0.0, 5.3, 5.2, 5.2], "optB88-vdW": [-1.17, 0.0, 5.3, 5.2, 5.2], "RPBE": [-0.62, 0.0, 5.3, 5.2, 5.2]}, {"step": "CHC* → CH* + C*", "rev-vdW-DF2": [-0.85, 0.67, 5.3, 6.5, 7.4], "r²SCAN+rVV10": [-1.0, 0.57, 6.3, 7.4, 8.1], "optB88-vdW": [-0.84, 0.76, 4.4, 5.8, 6.7], "RPBE": [-0.84, 0.81, 3.9, 5.3, 6.4], "bonds_at_the_saddle": "C–C 1.52 Å", "log10_prefactor": 12.4}, {"step": "NH3* → NH2* + H*", "times": "10", "rev-vdW-DF2": [0.56, 1.38, -0.3, 2.0, 3.5], "r²SCAN+rVV10": [0.44, 1.41, -0.7, 1.6, 3.3], "optB88-vdW": [0.65, 1.38, -0.3, 1.9, 3.5], "RPBE": [0.75, 1.41, -0.6, 1.7, 3.3], "bonds_at_the_saddle": "N–H 1.88 Å", "log10_prefactor": 14.1}, {"step": "NH2* → NH* + H*", "times": "10", "rev-vdW-DF2": [-0.1, 1.15, 2.6, 4.5, 5.8], "r²SCAN+rVV10": [-0.23, 1.11, 3.1, 4.9, 6.1], "optB88-vdW": [-0.01, 1.23, 1.9, 3.9, 5.3], "RPBE": [0.03, 1.28, 1.2, 3.4, 4.9], "bonds_at_the_saddle": "N–H 1.42 Å", "log10_prefactor": 14.7}, {"step": "CH* → C* + H*", "times": "5", "values": "as above"}, {"step": "NH* → H* + N*", "times": "10", "rev-vdW-DF2": [0.35, 1.31, 1.0, 3.2, 4.7], "r²SCAN+rVV10": [0.29, 1.35, 0.5, 2.8, 4.4], "optB88-vdW": [0.41, 1.35, 0.5, 2.8, 4.4], "RPBE": [0.37, 1.31, 1.0, 3.2, 4.7], "bonds_at_the_saddle": "N–H 1.48 Å", "log10_prefactor": 14.7}, {"step": "C* + N* → CN*", "times": "8", "values": "as above"}, {"step": "CN* + H* → HCN*", "times": "8", "values": "as above"}, {"step": "HCN* → HCN(g)", "times": "8", "values": "as above"}, {"step": "2 H* → H2*, with no saddle by assumption", "times": "27/2", "values": "as above"}, {"step": "H2* → H2(g)", "times": "27/2", "values": "as above"}]}]}, "competing_reactions": {"fastest_steps_of_each_reactant_and_ligand": {"Pt(CH3)2(cod)*": [{"step": "Pt(CH3)2(cod)* → Pt(CH3)(cod)* + CH3*, with no saddle by assumption", "values": "as above"}, {"step": "Pt(CH3)2(cod)* → Pt(CH3)2* + cod*", "note": "Its lowest proposed path only rose, with no saddle, so the barrier is a lower bound for that path.", "rev-vdW-DF2": [-0.49, 0.33, 10.9, 11.5, 11.9], "r²SCAN+rVV10": [-0.6, 0.36, 10.5, 11.2, 11.7], "optB88-vdW": [-0.43, 0.24, 11.9, 12.3, 12.6], "RPBE": [-0.66, 0.02, 13.0, 13.1, 13.1], "log10_prefactor": 14.4}, {"step": "Pt(CH3)2(cod)* → Pt(cyclo[CH2CH2CHCHCH2CHCHCH])(CH3)2* + H*", "rev-vdW-DF2": [-0.47, 0.51, 9.6, 10.4, 11.0], "r²SCAN+rVV10": [-0.65, 0.5, 9.6, 10.4, 11.0], "optB88-vdW": [-0.33, 0.49, 9.8, 10.6, 11.1], "RPBE": [-0.28, 0.45, 10.2, 10.9, 11.4], "bonds_at_the_saddle": "C–H 2.58 Å", "log10_prefactor": 14.9}, {"step": "Pt(CH3)2(cod)* → Pt(CH3)2(cod)(g)", "rev-vdW-DF2": [2.1, 2.1, -3.2, 0.6, 3.3], "r²SCAN+rVV10": [2.68, 2.68, -9.4, -4.5, -1.1], "optB88-vdW": [2.19, 2.19, -4.1, -0.2, 2.6], "RPBE": [-0.37, 0.0, 13.0, 13.1, 13.1], "log10_prefactor": 19.1}], "NH3*": [{"step": "NH3* → NH3(g)", "rev-vdW-DF2": [1.19, 1.19, 3.8, 5.8, 7.1], "r²SCAN+rVV10": [1.36, 1.36, 2.0, 4.2, 5.8], "optB88-vdW": [1.17, 1.17, 4.1, 6.0, 7.3], "RPBE": [0.62, 0.62, 9.9, 10.8, 11.4], "log10_prefactor": 16.2}, {"step": "NH3* + NH* → 2 NH2*", "rev-vdW-DF2": [0.66, 1.1, 1.7, 3.4, 4.7], "r²SCAN+rVV10": [0.67, 1.21, 0.5, 2.5, 3.9], "optB88-vdW": [0.66, 1.09, 1.8, 3.5, 4.8], "RPBE": [0.72, 1.06, 2.1, 3.8, 5.0], "bonds_at_the_saddle": "N–H 1.24 Å, H–N 1.34 Å", "log10_prefactor": 13.1}, {"step": "NH3* + N* → NH2* + NH*", "rev-vdW-DF2": [0.21, 1.18, 0.8, 2.7, 4.0], "r²SCAN+rVV10": [0.16, 1.27, -0.2, 1.9, 3.4], "optB88-vdW": [0.23, 1.16, 0.9, 2.8, 4.1], "RPBE": [0.38, 1.21, 0.4, 2.4, 3.8], "bonds_at_the_saddle": "N–H 1.17 Å, N–H 1.57 Å", "log10_prefactor": 13.0}, {"step": "NH3* → NH2* + H*", "values": "as above"}], "CH3*": [{"step": "CH3* → CH2* + H*", "values": "as above"}, {"step": "CH3* → CH3(g)", "rev-vdW-DF2": [2.28, 2.28, -7.2, -3.2, -0.5], "r²SCAN+rVV10": [2.24, 2.24, -6.8, -2.9, -0.2], "optB88-vdW": [2.25, 2.25, -6.9, -3.0, -0.3], "RPBE": [1.75, 1.75, -1.6, 1.4, 3.5], "log10_prefactor": 16.8}], "cod*": [{"step": "cod* → cyclo[CH2CH2CHCHCH2CHCHCH]* + H*", "rev-vdW-DF2": [-0.33, 0.67, 7.5, 8.5, 9.3], "r²SCAN+rVV10": [-0.48, 0.72, 7.1, 8.1, 8.9], "optB88-vdW": [-0.2, 0.68, 7.5, 8.5, 9.2], "RPBE": [-0.11, 0.73, 6.9, 8.1, 8.8], "bonds_at_the_saddle": "C–H 1.53 Å", "log10_prefactor": 14.4}, {"step": "cod* → cod(g)", "rev-vdW-DF2": [2.21, 2.21, -3.9, 0.2, 3.0], "r²SCAN+rVV10": [2.73, 2.73, -9.4, -4.4, -0.9], "optB88-vdW": [2.14, 2.14, -3.2, 0.8, 3.5], "RPBE": [0.17, 0.17, 13.0, 13.1, 13.1], "log10_prefactor": 19.6}]}, "the_precursor_alone": {"about": "One dose and purge of the precursor on the clean face at 400 °C, in rev-vdW-DF2's simulation.", "gases_given_off_less_taken_up_per_nm2": {"H2(g)": 14, "Pt(CH3)2(cod)(g)": -2.4, "C2H2(g)": 0.18, "cod(g)": 0.14, "CH4(g)": 0.11}, "left_on_each_nm2": {"CCHCHCHCCHCHC*": 2.3, "CCHCHC*": 0.59, "CCHCHCHC*": 0.21, "CHCCHCHC*": 0.19}, "one_of_its_routes": "Pt(CH3)2(cod)(g) → Pt(s) + CCHCHCHCCHCHC* + 1/2 CCHCHC* + 6 H2(g)", "steps": [{"step": "Pt(CH3)2(cod)(g) → Pt(CH3)2(cod)*", "values": "as above"}, {"step": "Pt(CH3)2(cod)* → Pt(CH3)(cod)* + CH3*, with no saddle by assumption", "values": "as above"}, {"step": "Pt(CH3)(cod)* → Pt(cod)* + CH3*", "values": "as above"}, {"step": "Pt(cod)* → Pt(cyclo[CH2CH2CHCHCH2CHCHCH])* + H*", "values": "as above"}, {"step": "Pt(cyclo[CH2CH2CHCHCH2CHCHCH])* → Pt* + cyclo[CH2CH2CHCHCH2CHCHCH]*", "values": "as above"}, {"step": "cyclo[CH2CH2CHCHCH2CHCHCH]* → cyclo[CCHCH2CH2CHCHCH2CH]* + H*", "values": "as above"}, {"step": "cyclo[CCHCH2CH2CHCHCH2CH]* → cyclo[CCH2CH2CHCCHCH2CH]* + H*", "values": "as above"}, {"step": "cyclo[CCH2CH2CHCCHCH2CH]* → cyclo[CCHCH2CHCCHCH2CH]* + H*", "values": "as above"}, {"step": "cyclo[CCHCH2CHCCHCH2CH]* → cyclo[CCCH2CHCCHCH2CH]* + H*", "values": "as above"}, {"step": "cyclo[CCCH2CHCCHCH2CH]* → cyclo[CCCHCH2CHCCHCH]* + H*", "values": "as above"}, {"step": "cyclo[CCCHCH2CHCCHCH]* → CCHCH2CHCCHCHC*", "values": "as above"}, {"step": "CCHCH2CHCCHCHC* → CCHCHCHCCHCHC* + H*", "values": "as above"}, {"step": "CH3* → CH2* + H*", "times": "2", "values": "as above"}, {"step": "CH2* → CH* + H*", "times": "2", "values": "as above"}, {"step": "CH* → C* + H*", "values": "as above"}, {"step": "2 CH* → C2H2*", "times": "1/2", "note": "Its lowest proposed path had no saddle. Any further barrier is the height of a pose on that path over the lowest one.", "rev-vdW-DF2": [0.65, 1.58, -3.9, -0.9, 1.2], "r²SCAN+rVV10": [0.79, 1.68, -5.0, -1.8, 0.4], "optB88-vdW": [0.61, 1.58, -3.9, -0.9, 1.2], "RPBE": [0.66, 1.61, -4.2, -1.2, 0.9], "log10_prefactor": 13.0}, {"step": "C2H2* + C* → CHCHC*", "times": "1/2", "rev-vdW-DF2": [0.11, 1.41, -1.6, 1.0, 2.8], "r²SCAN+rVV10": [0.22, 1.59, -3.5, -0.6, 1.5], "optB88-vdW": [0.08, 1.36, -1.1, 1.4, 3.2], "RPBE": [0.05, 1.35, -0.9, 1.5, 3.3], "bonds_at_the_saddle": "C–C 2.11 Å", "log10_prefactor": 13.4}, {"step": "CHCHC* + C* → CCHCHC*", "times": "1/2", "rev-vdW-DF2": [-0.48, 1.35, -1.1, 1.4, 3.2], "r²SCAN+rVV10": [-0.31, 1.56, -3.3, -0.5, 1.5], "optB88-vdW": [-0.5, 1.33, -0.9, 1.5, 3.3], "RPBE": [-0.54, 1.31, -0.7, 1.7, 3.4], "bonds_at_the_saddle": "C–C 2.19 Å", "log10_prefactor": 13.3}, {"step": "2 H* → H2*, with no saddle by assumption", "times": "6", "values": "as above"}, {"step": "H2* → H2(g)", "times": "6", "values": "as above"}, {"step": "Pt* → Pt(s)", "values": "as above"}]}, "by_thermodynamics": {"about": "Each reactant's most favourable overall reaction by itself or with the film, whatever its rate, among the calculated solids and this network's gases, by rev-vdW-DF2's free energy at 300 °C.", "Pt(CH3)2(cod)": {"reaction": "Pt(CH3)2(cod)(g) → Pt(s) + 11/2 C(s) + 9/2 CH4(g)", "electronic energy, and free energy at 200, 300 and 400 °C with each gas at 1 bar, in eV": {"rev-vdW-DF2": [-4.5, -6.96, -7.41, -7.86], "r²SCAN+rVV10": [-4.66, -7.12, -7.57, -8.02], "optB88-vdW": [-4.57, -7.03, -7.49, -7.93], "RPBE": [-4.2, -6.66, -7.12, -7.56]}, "agreement": "The functionals agree on the sign at 300 °C, where they differ by up to 0.45 eV, or 6% of its mean size."}, "NH3": {"reaction": "NH3(g) → 3/2 H2(g) + 1/2 N2(g)", "electronic energy, and free energy at 200, 300 and 400 °C with each gas at 1 bar, in eV": {"rev-vdW-DF2": [0.84, -0.01, -0.12, -0.24], "r²SCAN+rVV10": [0.99, 0.14, 0.03, -0.09], "optB88-vdW": [0.77, -0.08, -0.19, -0.31], "RPBE": [0.8, -0.05, -0.16, -0.28]}, "agreement": "The functionals disagree on the sign at 300 °C, where they differ by up to 0.22 eV, or 176% of its mean size."}}, "decomposition_in_the_gas": {"method": "Single points in Gaussian bases in our DFT code, on PBE0-D3(BJ) structures, for the single steps that a search with the learned potential OrbMol-v2 found likeliest. Saddles have transition-state theory's rates, and bonds that break without one a ceiling, from rejoining at every collision. The rates are for 10 Pa of the vapour in 100 Pa of N2, and are forward ones alone, so less is lost where the products rejoin. Surfaces, chains and routes of several steps aren't counted, and can be far faster. Against 5 measured rates of silanes' and aluminium alkyls' eliminations at high pressure, the rates were off by a mean factor of 18.1 in ωB97M-V, 19.8 in PBE0-D3(BJ) and 86.0 in r²SCAN-D4. As free-energy barriers, in ωB97M-V, 8 differences between them of over 0.2 eV (0.68 on average) were 29% off, and 100% had the right sign. So ωB97M-V missed our pass mark (tenfold, with differences under 50% off and 85% right in sign). No transition metal's rate was checked, nor the slowing at low pressure. These rates aren't in the simulation.", "Pt(CH3)2(cod)": {"fastest_at_400_°C": "Pt(CH3)2(cod) → Pt(CH3)2 + cod", "doubts": ["The total lacks Pt(CH3)2(cod) → Pt(cod) + C2H6, which has no rate but may be faster.", "A cyclic diene can pass its hydrogens to the metal and on to another ligand, or lose them as H2, in several steps, which the total lacks."], "log10 of a ceiling on the calculated channels' forward rate per second at 200, 300 and 400 °C": {"ωB97M-V": [-5.3, -0.9, 2.2], "PBE0-D3(BJ)": [-5.6, -1.1, 2.0], "r²SCAN-D4": [-6.0, -1.4, 1.7], "ωB97M(2)": [-8.2, -3.2, 0.2], "CCSD(T)": [-5.4, -0.9, 2.2]}}, "NH3": {"fastest_at_400_°C": "NH3 → NH2 + H", "log10 of a ceiling on the calculated channels' forward rate per second at 200, 300 and 400 °C": {"ωB97M-V": [-38.2, -29.6, -23.6], "PBE0-D3(BJ)": [-36.8, -28.6, -22.7], "r²SCAN-D4": [-36.3, -28.1, -22.3], "ωB97M(2)": [-38.4, -29.8, -23.8], "CCSD(T)": [-37.9, -29.4, -23.5]}}}}, "simulated_growth": {"about": "Simulated every 25 °C. Growth is the metal's atoms a nm² in the last cycle, and counts from 0.15. It's unlimited, as in chemical vapour deposition, if it's over 30 or if a dose of the precursor by itself still deposits over a quarter as much after 200 to 1,900 s of it, on the shared steps, which lack any traps or routes that this cycle's add. That deposit may then still be changing, by tenfold or more. What one reactant deposits otherwise is named at about that share, and etching is a net loss of the metal. Such rates assume an endless supply of gas. Self-limited growth needn't be saturated, since the cycle may clear the residues that stop a reactant by itself. A window is where growth is self-limited, the metal's share of the deposit is within 9 at.% of the film's, the precursor doesn't go on depositing with its residues, and no foreign solid is named. One is named only if it's favoured at the end of every dose (in unlimited growth, of the precursor's), among the elements and the incomplete set of compounds, nearly all binary, that were calculated. The face also has to hold over one atom a nm² of each of its foreign elements, even if only in whole ligands, so a solid may be favoured within a window too. Of several, the one that gains most for each of its atoms is named, though another may be more stable. All four functionals put every checked deposition from a halide, a carbonyl or RuO4 too far uphill, by about half of its enthalpy's mean size, so a lack of growth, or etching, may be false even where they agree.", "doubt": "As the precursor lands, a ligand already lets go of much of its hold on the metal, so its binding includes that, and its first barriers aren't those of the whole molecule. Whether a search finds such a form is partly chance, and can make similar precursors' binding differ by over 2 eV. The precursor's carbon has no sink in the model's main runs, so any that stays shuts the face, and limits the growth by assumption. A lack of deposition by the precursor alone, or a window's upper end, is therefore no sign that it's stable. In the other limit, if its carbon can also become graphite with no barrier, which may be too easy, the precursor alone first goes on depositing at 450 °C in rev-vdW-DF2. Only bare C atoms and chains become graphite, so any other fragments can jam the face, and delay that by over 100 K. Whether rev-vdW-DF2 has a window rests on which adsorbates are assumed to crowd each other.", "rev-vdW-DF2": {"outcomes": {"50 to 325 °C": "no growth of Pt, with solid C favoured", "350 to 375 °C": "self-limited growth, with solid C favoured", "400 to 650 °C": "self-limited growth"}, "°C": [100, 150, 200, 250, 300, 350, 400], "Pt in a cycle": [0, 0.0064, 0, 0, 0, 0.36, 2.5], "Pt from the precursor alone, with no sink for its carbon": [0, 0.011, 0, 0, 0, 0, 0.013], "Pt from the precursor alone, if its residues can form solids, and its carbon graphite, with no barrier": [0, 0.011, 0.0078, 0, 0, 0, 0], "C left in broken ligands by its first dose": [9.6, 16, 18, 21, 23, 23, 23], "at_325_°C_where_the_cycles_give_no_growth": {"left_on_each_nm2": {"N*": 4.9, "CCHCHC*": 3.4, "CCHCHCHC*": 1.0}, "most_limiting_step": "Pt(CH3)2(cod)* → Pt(CH3)2* + cod*, in the dose and purge of Pt(CH3)2(cod). Its barrier on the bare face is 0.33 eV. Made ten times faster both ways, it raises the growth a few cycles later from 2.5e-05 to 6.2e-05, the most of 44 tried that pile up no residue. Over the last 20 of 200 more cycles the mean growth is 1.5e-05 with that haste, and 5.8e-06 without."}}, "r²SCAN+rVV10": {"outcomes": {"50 to 325 °C": "no growth of Pt, with solid C favoured", "350 to 650 °C": "self-limited growth"}, "°C": [100, 150, 200, 250, 300, 350, 400], "Pt in a cycle": [0, 0, 0, 0, 0, 0.24, 2.7], "Pt from the precursor alone, with no sink for its carbon": [0, 0.02, 0, 0, 0, 0, 0.0074], "Pt from the precursor alone, if its residues can form solids, and its carbon graphite, with no barrier": [0, 0.027, 0, 0, 0, 0, 0], "C left in broken ligands by its first dose": [12, 17, 18, 20, 22, 22, 22], "at_325_°C_where_the_cycles_give_no_growth": {"left_on_each_nm2": {"N*": 5.4, "CCHCHC*": 4.4}, "most_limiting_step": "None was found within a few cycles, but making Pt(CH3)(cod)* → Pt(CH3)* + cod* ten times faster both ways helps later. Over the last 20 of 200 more cycles the mean growth is 6.8e-06 with that haste, and 3e-06 without. No other step was followed so long."}}, "optB88-vdW": {"outcomes": {"50 to 350 °C": "no growth of Pt, with solid C favoured", "375 to 400 °C": "self-limited growth, with solid C favoured", "425 to 650 °C": "self-limited growth"}, "°C": [100, 150, 200, 250, 300, 350, 400], "Pt in a cycle": [0, 0.0099, 0, 0, 0, 0, 2.2], "Pt from the precursor alone, with no sink for its carbon": [0, 0.007, 0.013, 0, 0, 0, 0], "Pt from the precursor alone, if its residues can form solids, and its carbon graphite, with no barrier": [0, 0.007, 0.022, 0, 0, 0.021, 3.4], "C left in broken ligands by its first dose": [5.8, 14, 17, 21, 24, 24, 24], "at_350_°C_where_the_cycles_give_no_growth": {"left_on_each_nm2": {"N*": 4.2, "CCHCHCHC*": 2.4, "CCHCHC*": 1.5, "CHCCHCHC*": 0.51}, "most_limiting_step": "CH* → C* + H*, in the dose and purge of NH3. Its barrier on the bare face is 1.30 eV. Made ten times faster both ways, it raises the growth a few cycles later from 0.00028 to 0.0011, the most of 38 tried that pile up no residue. Over the last 20 of 200 more cycles the mean growth is 0.00025 with that haste, and 0.00013 without."}}, "RPBE": {"outcomes": {"50 to 650 °C": "no growth of Pt"}, "°C": [100, 150, 200, 250, 300, 350, 400], "Pt in a cycle": [0, 0, 0, 0, 0, 0, 0], "Pt from the precursor alone, with no sink for its carbon": [0, 0, 0, 0, 0, 0, 0], "Pt from the precursor alone, if its residues can form solids, and its carbon graphite, with no barrier": [0, 0, 0, 0, 0, 0, 0], "C left in broken ligands by its first dose": [0, 0, 0, 0, 0, 0, 0], "at_400_°C_where_the_cycles_give_no_growth": {"left_on_each_nm2": {"N*": 2.4}, "most_limiting_step": "Pt(CH3)2(cod)(g) → Pt(CH3)2(cod)*, in the dose and purge of Pt(CH3)2(cod). Its barrier on the bare face is 0.37 eV. Made ten times faster both ways, it raises the growth a few cycles later from 0.00019 to 0.00048, the most of 44 tried that pile up no residue. Over the last 20 of 200 more cycles the mean growth is 0.00048 with that haste, and 0.00019 without."}}, "rev-vdW-DF2, if every adsorbate crowds every other": {"50 to 650 °C": "no growth of Pt, with solid C favoured"}}, "one_simulated_cycle": {"about": "Cycle 4 of rev-vdW-DF2's simulation at 400 °C, on each nm². Only the largest amounts are given.", "doses": [{"dose": "Pt(CH3)2(cod)", "gases_given_off_less_taken_up": {"H2(g)": 14, "Pt(CH3)2(cod)(g)": -2.5, "HCN(g)": 1.4, "C2H2(g)": 0.21, "cod(g)": 0.17, "CH4(g)": 0.11, "N2(g)": 0.024}, "left_after_its_purge": {"N*": 2.1, "CCHCHCHCCHCHC*": 2.0, "CCHCHC*": 0.84, "CHCCHCHC*": 0.33, "CN*": 0.22, "CCHCHCHC*": 0.14}}, {"dose": "NH3", "gases_given_off_less_taken_up": {"H2(g)": 38, "NH3(g)": -28, "HCN(g)": 22, "N2(g)": 2.5}, "left_after_its_purge": {"N*": 3.7, "CN*": 0.078}}]}, "simulated_window_up_to_400_°C": {"rev-vdW-DF2": "400 °C", "r²SCAN+rVV10": "350 to 400 °C", "optB88-vdW": "none", "RPBE": "none", "agreement": "The functionals disagree on whether there is one.", "rev-vdW-DF2, if every adsorbate crowds every other": "none", "what the precursor's own deposition leaves of each window if its carbon can also become graphite with no barrier": {"rev-vdW-DF2": "400 °C", "r²SCAN+rVV10": "350 to 400 °C"}, "caveat": "Within rev-vdW-DF2's window, a long dose of the precursor by itself favours solid C. It might go on decomposing on that solid, which the model can't show, so a real window may end far lower.", "solids_within_a_cycle": "At 400 °C rev-vdW-DF2 favours solid C after Pt(CH3)2(cod), by 1.10 eV an atom. The model keeps such atoms on top, for another dose to remove, so a real film may be less pure, or that solid.", "self-limited growth, without the window's other conditions": {"rev-vdW-DF2": "350 to 400 °C", "r²SCAN+rVV10": "350 to 400 °C", "optB88-vdW": "375 to 400 °C", "RPBE": "none"}}}